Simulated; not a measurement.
{"formula": "Ca2Ni", "space_group": "C2/m", "property": "relaxed structure and formation energy", "method": {"name": "r²SCAN+rVV10", "program": "dft", "known_error": "On layered crystals in our tests, it missed measured formation enthalpies by 0.08 eV per atom and volumes by 1.9% on average. Its competing phases and elements may have used any of our builds. Put on one zero, their energies agreed within 0.13 meV per atom in nine of ten, but about one magnetic run in fifty ended in another state."}, "notes": ["A learned potential took the relaxation's first steps, and DFT finished it. No distortion of lower symmetry was looked for, except any that an order of spins or orbitals brings, so the crystal may be unstable against one.", "The hull is built from a list of measured and predicted phases of these elements, in the same method. Most of those were relaxed by a learned potential and then loosely by DFT, which in a few left the potential's cell as it was.", "In our tests the cohesive energies of 22 transition metals missed by 0.4 eV per atom on average, and a compound carries its elements' errors in proportion.", "The states at the Fermi level are averaged over about 0.1 eV.", "A label such as Ca1 counts that element's sites, in the structure's order.", "The formation energy is relative to fcc Ca and ferromagnetic fcc Ni."], "caution": "Some of these results are doubtful; see the notes after them.", "structure": {"cell": {"a": 12.454, "b": 3.956, "c": 8.458, "beta": 127.92}, "sites": [["Ca", "4i", 0.0749, 0, 0.3741], ["Ca", "4i", 0.3139, 0, 0.9059], ["Ni", "4i", 0.395, 0, 0.343]], "relaxed_in": "r²SCAN+rVV10", "before_relaxation": {"source": "a calculated one from the Alexandria database", "space_group": "C2/m", "cell": {"a": 12.589, "b": 3.946, "c": 8.513, "beta": 127.71}, "sites": [["Ca", "4i", 0.0753, 0, 0.3748], ["Ca", "4i", 0.3159, 0, 0.9081], ["Ni", "4i", 0.3937, 0, 0.3389]]}}, "values": {"formation_energy_eV_per_atom": -0.012, "energy_above_hull_meV_per_atom": 52, "cohesive_energy_eV_per_atom": 3.13, "band_gap_eV": 0.0, "states_at_fermi_level_per_eV_per_atom": 0.58, "unenhanced_sommerfeld_coefficient_mJ_per_K2_per_mol_of_atoms": 1.36, "density_g_per_cm3": 2.81, "volume_Å3_per_atom": 27.39, "magnetic_order": "none", "dimensions_of_bonding": 2, "is_polar": false, "nearest_neighbours_Å": {"Ni–Ni": 2.31, "Ca–Ni": 2.88}, "neighbours": {"Ca1": "4 Ni (2 at 2.88 and 2 at 2.95 Å) and 2 Ca at 3.55 and 3.59 Å", "Ca2": "3 Ni (2 at 2.89 and 1 at 3.18 Å) and 3 Ca (2 at 3.48 and 1 at 3.55 Å)", "Ni": "1 Ni at 2.31 Å and 7 Ca at 2.88 to 3.18 Å"}, "lowest_mixture_of_other_formulas": [{"formula": "Ca3Ni2", "space_group": "C2/m", "share_of_atoms": 0.833, "formation_energy_eV_per_atom": -0.078, "structure_is_from": "our own calculations"}, {"formula": "Ca", "share_of_atoms": 0.167}], "energy_above_that_mixture_meV_per_atom": 52}, "notes_on_the_results": {"notes": ["The strongest bonds, judged by their lengths, form layers, and the shortest contact between those is Ca–Ca at 3.87 Å.", "Another structure of this formula, one from OQMD in space group Pnma, lies 43 meV per atom below the crystal. That structure has a formation energy of −0.055 eV per atom and 28.7 Å³ per atom, and is listed with 12 atoms in its primitive cell. On its own mesh of k-points, that structure's gap is zero in r²SCAN+rVV10.", "No lower state came from starting with parallel or opposed spins.", "The Ca–Ca contact of 3.87 Å isn't counted as a bond, but is at most 5% longer than the bonds in Ca metal, so the crystal's bonding may well be three-dimensional after all."]}, "run_times": {"relaxation_and_ground_state": ["The learned potential PET-OMat, first guess at the structure, which DFT may not use (6 atoms): 21 s on 4 vCPUs (AMD EPYC).", "r²SCAN+rVV10 single point, 4 runs (6 atoms): from 13 s (225 k-points, light settings) to 25 s (60 k-points, spin-polarised) on 4 vCPUs (Intel Xeon), summing to 65 s.", "r²SCAN+rVV10 single point, 9 runs: from 6 s (6 atoms, 225 k-points, spin-polarised, light settings) to 26 s (12 atoms, 120 k-points, spin-polarised, light settings) on 16 vCPUs, summing to 2.0 min.", "r²SCAN+rVV10 relaxation (6 atoms, 240 k-points, 5 steps): 9 s on 16 vCPUs (AMD EPYC).", "r²SCAN+rVV10 single point with band energies (6 atoms, 300 k-points, bands at 377 k-points): 7 s on 16 vCPUs (AMD EPYC).", "Together these used 42 vCPU-minutes."]}}